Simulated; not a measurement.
{"formula": "LiCdAs", "space_group": "F-43m", "property": "electronic permittivity and Born charges", "method": {"name": "HSE06 perturbation theory, with the ions held, on the structure from r²SCAN", "program": "dft", "known_error": "In our tests of HSE06 on 19 crystals without moments, the electronic permittivity was typically 2% from the measured one, and at worst 35% too low."}, "notes": ["The indices and the reflectance, at normal incidence, hold well below the gap and above the vibrations, and the polarisability is by Clausius and Mossotti's relation.", "The structure's stability wasn't tested in HSE06."], "caution": "Some of these results are doubtful; see the notes after them.", "structure": {"cell": {"a": 6.278}, "sites": [["Li", "4a", 0, 0, 0], ["Cd", "4b", 0.5, 0.5, 0.5], ["As", "4c", 0.25, 0.25, 0.25]], "relaxed_in": "r²SCAN", "starting_structure": "a calculated one from the Materials Project"}, "values": {"electronic_permittivity": 10.8, "refractive_index": 3.28, "principal_refractive_indices": [3.284, 3.284, 3.284], "birefringence": 0.0, "reflectance_below_the_gap": 0.284, "electronic_polarisability_Å3_per_formula_unit": 11.3, "electronic_permittivity_tensor": [[10.8, 0, 0], [0, 10.8, 0], [0, 0, 10.8]], "born_charges_e": [{"site": "Li", "mean": 1.12}, {"site": "Cd", "mean": 2.15}, {"site": "As", "mean": -3.27}]}, "ground_state": {"method": "r²SCAN", "program": "dft", "energy_above_hull_meV_per_atom": 0, "magnetic_order": "none"}, "notes_on_the_results": {"notes": ["Where the gap without exact exchange is narrow or closed, as it is here, HSE06's electronic permittivity can be far off.", "The remaining notes are on the crystal's structure and ground state.", "Learned potentials relaxed some other structures of this formula and put them higher, and DFT didn't calculate them, so one may still be lower.", "In r²SCAN, a gap as narrow as this crystal's is often half the real one, or less."]}, "run_times": {"this_property": ["HSE06 single point (3 atoms, 5×5×5 k-mesh): 10 s on 16 vCPUs (AMD EPYC).", "HSE06 DFPT permittivity and Born charges with their ground state (3 atoms, 5×5×5 k-mesh, 8×8×8 non-uniform k-mesh for the field's response in a reduced basis, 3×3×3 k-mesh for the exact exchange in that response): 86 s on 16 vCPUs (AMD EPYC).", "Together these used 26 vCPU-minutes."]}}